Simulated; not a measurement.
{"material": "Fm-3m ThP(100) on Fd-3m TiW(100) [bcc (100)]", "family": "joints between two conductors", "design": {"substrate": "TiW", "film": "ThP", "fit": 1}, "method": "One abrupt interface between two stoichiometric slabs in vacuum, at 0 K, with the film strained to the substrate. Indices are on the axes of each space group's standard setting. Each crystal was relaxed beforehand in r²SCAN+rVV10 in VASP. The learned potential PET-MAD ranked its faces and endings, and with D3 chose the arrangement, and but for magnetic metals and some other magnets set the film's thinning and inner displacements and each slab's far face, which DFT holds as they are. r²SCAN+rVV10 in our DFT code (PAW, 480 eV, dipole correction) relaxed up to 6 Å on each side of the interface, and the same atoms of each slab alone, for up to three pairs of endings. The values are those of the pair with the highest work of separation less the cost of its two cuts, which is the potential's less what the bare slabs gain in DFT.", "check_against_measurements": {"summary": "The works were compared with published values for 30 pairs. The 6 pairs of solid elements, whose values rest on estimated surface energies, were 0.27 J/m² off (root mean square), but the 24 of a metal on a carbide, nitride or boride, mostly measured as liquid drops and then raised by 28% (the median by which the solid metals' calculated surface energies exceed their liquids' measured surface tensions), were 1.3 J/m² too high on average, and their differences hardly beat predicting none (1.15 against 1.26 J/m²). The work functions of 41 faces, nearly all of elements, were 0.31 eV off, and 0.11 eV too low on average. Works between other compounds, and the distance, are unchecked. About a fifth of the library was added after this comparison: most of its magnets, ordered alloys and semimetals, every crystal of over 24 atoms, and those with Pr, Nd or a noble gas.", "properties": {"work of separation": {"bar": "missed, with an error in a change of 1.18 J/m², against a bar of 0.45 and 1.44 for predicting no change", "least_change_taken_as_resolved": "1.45 J/m²"}, "contact potential": {"bar": "missed, with an error in a change of 0.41 eV, against a bar of 0.30 and 0.82 for predicting no change", "least_change_taken_as_resolved": "0.45 eV"}}}, "warnings": ["TiW is a small ordered cell, which stands for a crystal whose mixed atoms are usually disordered.", "Nothing tests how far the two crystals would react in time, or whether this interface could be grown. Other faces, endings or oxygen contents can give very different values."], "caution": "Some of these results are doubtful; see the notes after them.", "substrate": {"formula": "TiW", "space_group": "Fd-3m", "lattice_lengths_A": [6.341, 6.341, 6.341], "face": "(100)", "cells_in_the_ending": 1, "outer_planes_before_relaxing": "TiW, TiW at 1.6 Å", "on_the_relaxed_bare_face": "each element's outermost atom lies at a depth of 0.0 Å for Ti and 0.3 Å for W", "bare_work_function_eV": 3.84}, "film": {"formula": "ThP", "space_group": "Fm-3m", "lattice_lengths_A": [5.854, 5.854, 5.854], "face": "(100)", "cells_in_the_ending": 1, "outer_planes_before_relaxing": "ThP, ThP at 2.9 Å", "on_the_relaxed_bare_face": "each element's outermost atom lies at a depth of 0.0 Å for P and 0.2 Å for Th", "note": "The lattice lengths are the unstrained crystal's, and the bare levels the strained film's.", "bare_work_function_eV": 2.9}, "fit": "5 cells of ThP(100) on 4 of TiW(100), with [031] along [011], in 80.4 Å² and 104 atoms; the film is strained by −3.1% and −3.1% in the plane and +0.7% along its normal", "values": {"work_of_separation_J_per_m2": 2.46, "shortest_distance_across_A": 2.5, "contact_potential_eV": -0.94}, "standard_errors": {}, "definitions": {"work_of_separation_J_per_m2": "The energy to part the interface into two relaxed slabs, with the film still strained.", "shortest_distance_across_A": "The shortest distance between an atom of the substrate and one of the film.", "contact_potential_eV": "The film's work function less the substrate's, on the bare faces that join."}, "search": ["the learned potential PET-MAD, with D3's dispersion, relaxed 32 placings, and has a work of separation of 2.78 J/m² for this one", "TiW ends, before relaxing and in one cell of its face, in TiW, TiW at 1.6 Å", "ThP ends, before relaxing and in one cell of its face, in ThP, ThP at 2.9 Å", "TiW's indices are on its ordered cell's axes, and its (100) is the (100) face of its parent bcc"], "other_endings": [], "bonding": "shortest distance across 2.50 Å (P–Ti, the film's atom first); contacts within 1.17 times their covalent radii and 0.7 Å of both atoms' shortest: P–Ti 7.5 per nm² at 2.50–2.91 Å, P–W 5.0 per nm² at 2.52–2.58 Å, Th–Ti 3.7 per nm² at 2.89–3.75 Å, Th–W 2.5 per nm² at 2.93–2.96 Å", "structure": {"cell_A": [[8.968, 0.0, 0.0], [0.0, 8.968, 0.0], [0.0, 0.0, 35.84]], "symbols": "Ti W Ti W Ti W Ti W Ti W Ti W Ti W Ti W Ti W Ti W Ti W Ti W Ti W Ti W Ti W Ti W Ti W Ti W Ti W Ti W Ti W Ti W Ti W Ti W Ti W Ti W Ti W Ti W Ti W Ti W Ti W Ti W Th P Th P Th P Th P Th P Th P Th P Th P Th P Th P Th P Th P Th P Th P Th P Th P Th P Th P Th P Th P", "substrate_atoms": 64, "positions_from_the_learned_potential_A": [[2.25, 0.0, 6.73], [8.97, 2.24, 6.98], [2.24, 2.24, 8.31], [0.0, 8.97, 8.33], [8.96, 2.24, 9.9], [2.24, 8.97, 9.94], [0.0, 0.0, 11.5], [2.24, 2.24, 11.5], [2.25, 8.96, 13.06], [8.96, 2.24, 13.08], [2.26, 2.19, 14.65], [0.01, 8.96, 14.68], [8.95, 2.23, 16.18], [2.3, 8.88, 16.23], [0.25, 0.15, 17.95], [2.35, 2.1, 17.58], [2.25, 4.48, 6.73], [8.97, 6.73, 6.98], [2.24, 6.72, 8.31], [0.0, 4.48, 8.33], [8.96, 6.73, 9.9], [2.24, 4.48, 9.94], [0.0, 4.48, 11.5], [2.24, 6.73, 11.5], [2.23, 4.48, 13.06], [8.96, 6.73, 13.08], [2.22, 6.73, 14.66], [8.93, 4.5, 14.65], [8.94, 6.72, 16.39], [2.18, 4.46, 16.15], [8.96, 4.25, 17.82], [2.21, 6.64, 17.7], [6.73, 0.0, 6.73], [4.48, 2.24, 6.98], [6.73, 2.24, 8.31], [4.48, 8.97, 8.33], [4.48, 2.24, 9.9], [6.73, 8.97, 9.94], [4.48, 0.0, 11.5], [6.73, 2.24, 11.5], [6.74, 0.01, 13.08], [4.49, 2.24, 13.07], [6.71, 2.29, 14.7], [4.53, 8.96, 14.66], [4.51, 2.26, 16.21], [6.81, 0.07, 16.32], [4.72, 8.96, 17.76], [6.67, 2.46, 17.79], [6.73, 4.48, 6.73], [4.48, 6.73, 6.98], [6.73, 6.72, 8.31], [4.48, 4.48, 8.33], [4.48, 6.73, 9.9], [6.73, 4.48, 9.94], [4.48, 4.48, 11.5], [6.73, 6.73, 11.5], [6.72, 4.5, 13.07], [4.49, 6.73, 13.08], [6.75, 6.75, 14.71], [4.45, 4.5, 14.64], [4.48, 6.71, 16.26], [6.66, 4.55, 16.29], [4.05, 4.47, 17.88], [6.65, 6.81, 17.74], [7.9, 3.76, 28.9], [8.79, 6.45, 29.11], [8.79, 6.45, 26.08], [7.89, 3.76, 26.09], [7.9, 3.75, 23.13], [8.8, 6.44, 23.13], [8.83, 6.47, 20.16], [8.01, 3.62, 20.04], [0.72, 0.17, 28.9], [1.62, 2.86, 29.11], [1.62, 2.86, 26.08], [0.72, 0.17, 26.09], [0.72, 0.17, 23.22], [1.62, 2.87, 23.17], [1.76, 2.86, 20.31], [0.61, 0.23, 20.38], [4.31, 1.96, 28.9], [5.21, 4.66, 29.11], [5.2, 4.66, 26.08], [4.31, 1.97, 26.09], [4.3, 1.96, 23.2], [5.21, 4.65, 23.2], [5.42, 4.6, 20.39], [4.43, 2.15, 18.97], [6.1, 7.34, 28.9], [7.0, 1.07, 29.11], [7.0, 1.07, 26.08], [6.1, 7.35, 26.09], [6.1, 7.35, 23.12], [6.99, 1.07, 23.19], [6.89, 0.97, 20.34], [6.0, 7.32, 20.09], [2.52, 5.55, 28.9], [3.41, 8.24, 29.11], [3.41, 8.25, 26.08], [2.51, 5.56, 26.09], [2.53, 5.56, 23.08], [3.41, 8.24, 23.13], [3.27, 8.37, 20.21], [2.67, 5.57, 19.96]], "relaxed_positions_A": [[2.25, 0.0, 6.73], [8.97, 2.24, 6.98], [2.24, 2.24, 8.31], [0.0, 8.97, 8.33], [8.96, 2.24, 9.9], [2.24, 8.97, 9.94], [0.0, 0.0, 11.5], [2.24, 2.24, 11.5], [2.21, 8.93, 13.05], [8.95, 2.23, 13.04], [2.21, 2.17, 14.64], [-0.02, 8.92, 14.7], [8.94, 2.2, 16.22], [2.27, 8.81, 16.2], [0.25, 0.1, 17.94], [2.36, 2.02, 17.54], [2.25, 4.48, 6.73], [8.97, 6.73, 6.98], [2.24, 6.72, 8.31], [0.0, 4.48, 8.33], [8.96, 6.73, 9.9], [2.24, 4.48, 9.94], [0.0, 4.48, 11.5], [2.24, 6.73, 11.5], [2.22, 4.47, 13.06], [8.95, 6.72, 13.06], [2.17, 6.67, 14.68], [8.91, 4.48, 14.69], [8.91, 6.67, 16.46], [2.11, 4.42, 16.2], [8.71, 4.23, 17.91], [2.21, 6.54, 17.75], [6.73, 0.0, 6.73], [4.48, 2.24, 6.98], [6.73, 2.24, 8.31], [4.48, 8.97, 8.33], [4.48, 2.24, 9.9], [6.73, 8.97, 9.94], [4.48, 0.0, 11.5], [6.73, 2.24, 11.5], [6.72, -0.0, 13.07], [4.48, 2.24, 13.03], [6.73, 2.27, 14.64], [4.48, 8.92, 14.64], [4.47, 2.23, 16.14], [6.8, 0.01, 16.25], [4.7, 8.99, 17.65], [6.58, 2.39, 17.6], [6.73, 4.48, 6.73], [4.48, 6.73, 6.98], [6.73, 6.72, 8.31], [4.48, 4.48, 8.33], [4.48, 6.73, 9.9], [6.73, 4.48, 9.94], [4.48, 4.48, 11.5], [6.73, 6.73, 11.5], [6.73, 4.51, 13.07], [4.47, 6.72, 13.05], [6.73, 6.74, 14.71], [4.44, 4.49, 14.65], [4.43, 6.68, 16.29], [6.61, 4.57, 16.27], [4.08, 4.41, 17.81], [6.61, 6.82, 17.83], [8.04, 3.83, 28.95], [8.93, 6.52, 29.17], [8.93, 6.53, 26.13], [8.03, 3.84, 26.15], [8.04, 3.83, 23.19], [8.93, 6.53, 23.19], [8.95, 6.56, 20.21], [8.19, 3.8, 20.34], [0.86, 0.24, 28.95], [1.76, 2.94, 29.17], [1.76, 2.94, 26.13], [0.86, 0.25, 26.15], [0.85, 0.25, 23.21], [1.77, 2.94, 23.19], [1.87, 2.97, 20.27], [0.75, 0.33, 20.37], [4.45, 2.04, 28.95], [5.35, 4.73, 29.17], [5.34, 4.73, 26.13], [4.44, 2.04, 26.15], [4.45, 2.04, 23.28], [5.34, 4.73, 23.19], [5.55, 4.69, 20.28], [4.46, 2.15, 18.95], [6.24, 7.42, 28.95], [7.14, 1.14, 29.17], [7.14, 1.14, 26.13], [6.24, 7.42, 26.15], [6.23, 7.42, 23.15], [7.13, 1.15, 23.19], [7.03, 1.13, 20.24], [6.18, 7.41, 20.25], [2.65, 5.62, 28.95], [3.55, 8.32, 29.17], [3.55, 8.32, 26.13], [2.65, 5.63, 26.15], [2.66, 5.63, 23.13], [3.55, 8.33, 23.14], [3.42, 8.39, 20.18], [2.78, 5.65, 20.1]], "largest_force_eV_per_A": 0.067}, "notes_on_the_results": {"warnings": ["The joined cell has rearranged, moving an atom of P in ThP by 1.3 Å, and another search could end elsewhere."]}, "run_times": ["structure search with the learned potential PET-MAD and D3 (104 atoms): 131 s on 16 vCPUs (AMD EPYC).", "r²SCAN+rVV10 relaxation of a slab in our DFT code, 3 runs (40 to 104 atoms): 65 to 587 s each on 16 vCPUs (Intel Xeon).", "r²SCAN+rVV10 single point of a slab in our DFT code, 3 runs (40 to 104 atoms): 53 to 255 s each on 16 vCPUs (Intel Xeon)."]}